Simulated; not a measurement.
{"formula": "LaFePdSb2", "space_group": "P2_1/m", "property": "Mössbauer parameters", "of": {"nucleus": "121Sb"}, "method": {"name": "r²SCAN", "program": "dft", "known_error": "In our tests its isomer shifts missed 16 measured ones by 0.5 mm/s on average, and its quadrupole couplings missed 83 measured ones of various elements, three of them Sb's, by 10% in the median."}, "notes": ["The parameters are for atoms at rest. Velocities are for the γ ray of 37.13 keV. The coupling is eQVzz, for the ground level's tabulated quadrupole moment Q of −543 mb (Stone, IAEA, INDC(NDS)-0833, 2021). A site's number counts its element's sites in the structure's order.", "The hyperfine field rests on the calculated magnetic order, leaves out its orbital and dipolar parts, and isn't given as a value. At Sb in Pd₂MnSb it was 15% too large (Phys. Rev. C 13, OSTI 7362589).", "The isomer shift is against InSb, from the density at the nucleus by a straight line that is fitted to the measured shifts of 16 sites. In our tests that line put InSb itself at +0.47 mm/s, and not at zero. How well it ranks similar crystals hasn't been tested.", "Spin–orbit coupling is left out, which can move the gradients at and beside Sb. In our tests it moved some heavy elements' by next to nothing, and Bi's in Bi₂Se₃ by over half.", "The gradients are those of the magnetic state, whose order, uneven filling of the orbitals or slight distortion can give a site a gradient or an asymmetry that the structure's symmetry forbids.", "Where the asymmetry is near 1, the signs and Vzz's axis say little.", "The remaining notes are on the crystal's structure and ground state.", "r²SCAN puts the magnetic metals Cr, Fe and Co too low in energy beside many of their compounds, so one that has been made can seem unstable, most of all where that element is among its competing phases.", "r²SCAN can give a metal moments that are too large, or that the real one lacks, and can choose the wrong order."], "caution": "The crystal's structure or ground state is in some doubt; see the notes after the results.", "values": {"sites": {"Sb1": {"isomer_shift_mm_per_s": 1.71, "quadrupole_coupling_mm_per_s": 2.26, "Vzz_1e21_V_per_m2": -5.15, "asymmetry": 0.05, "Vzz_axis": "at 39° to its shortest bond (to Fe)", "contact_hyperfine_field_T": null}, "Sb2": {"isomer_shift_mm_per_s": 0.66, "quadrupole_coupling_mm_per_s": 5.76, "Vzz_1e21_V_per_m2": -13.1, "asymmetry": 0.96, "Vzz_axis": "at 35° to its shortest bond (to Fe)", "contact_hyperfine_field_T": null}}, "mean_isomer_shift_mm_per_s": 1.19}, "structure": {"cell": {"a": 4.718, "b": 4.781, "c": 9.89, "beta": 91.1}, "sites": [["La", "2e", 0.2379, 0.25, 0.2576], ["Fe", "2e", 0.1911, 0.25, 0.893], ["Pd", "2e", 0.7073, 0.25, 0.4964], ["Sb", "2e", 0.2223, 0.25, 0.6364], ["Sb", "2e", 0.7108, 0.25, 0.0074]], "relaxed_in": "r²SCAN", "starting_structure": "a calculated one from the Open Quantum Materials Database"}, "ground_state": {"method": "r²SCAN", "program": "dft", "energy_above_hull_meV_per_atom": 131, "magnetic_order": "antiferromagnetic"}, "notes_on_the_results": {"notes": ["At Sb1 the calculation gives a contact hyperfine field of size 2.4 T.", "At Sb2 the calculation gives a contact hyperfine field of size 10.9 T.", "By Löwdin's projections, Sb1's valence shell holds 1.55 s and 3.70 p electrons, of which the p orbital along the axis of Vzz holds 1.24 electrons, and the two across it 1.23 each on average; Sb2's valence shell holds 1.62 s and 3.67 p electrons, of which the p orbital along the axis of Vzz holds 1.32 electrons, and the two across it 1.18 each on average. These counts move charge from anions to cations, so they compare only between sites with like neighbours, and to about 0.03 electron. In our tests an imbalance of under 0.2 electron followed the gradient poorly. In a few test crystals an s electron was worth about −19 mm/s of shift, and a p electron +1.", "The remaining notes are on the crystal's structure and ground state.", "The crystal's relaxation began in space group P4/nmm with 10 atoms in the primitive cell, and didn't keep that symmetry.", "The pattern of the opposed spins is in doubt, since the order that was lowest in rougher runs seems to lack a change of structure by which the ground state gained."]}, "run_times": {"this_property": ["r²SCAN single point with electric field gradients, 2 runs (20 atoms, spin-polarised): 1.7 min (210 k-points) and 8.4 min (450 k-points) on 16 vCPUs.", "r²SCAN single point (20 atoms, 256 k-points, spin-polarised): 2.0 min on 16 vCPUs (AMD EPYC).", "Together these used 3.2 vCPU-hours."]}}